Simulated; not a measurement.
{"material": "monolayer h-BN on Pb(100)", "family": "monolayer boron nitride on conductors", "design": {"channel": "h-BN", "contact": "Pb", "face": "(100)"}, "system": "monolayer h-BN on Pb(100)", "channel": "h-BN", "contact": "Pb", "contact_structure": "fcc", "contact_face": "(100)", "method": "One unstrained sheet on a slab of the contact, relaxed in r²SCAN+rVV10 by our DFT code, with 0.1 eV of Gaussian smearing, from a structure that the learned potential PET-MAD had chosen and relaxed. The free sheet's HSE06 band edges, with spin–orbit shifts from r²SCAN in VASP, are placed by the electrostatic potential at the sheet's innermost atoms. The values are the cells' weighted mean.", "check_against_measurements": {"summary": "Against published spectra on nine clean conductors (graphite, and faces of Cu, Ni, Pt, Ir, Rh and Ru, such as those of Fernandez et al.), the hole barriers were all too low, by 0.49 eV on average. The change from one contact to another was 0.40 eV off (root mean square), against 0.93 for predicting no change, or 0.39 against 0.52 without Ni. Rh counts at the upper of its two bands, and Ru at an upper band that was read by eye from a figure of Brugger et al. (2008). With the value that they state, the change is 1.14 eV off, against 1.44. A tenth measured contact gave no result. The other properties, the metallic compounds and the layered conductors but graphite weren't compared. These figures are from single relaxations, with no second start close to the contact.", "properties": {"hole barrier": {"bar": "missed, with an error in a change of 1.14 eV if Ru counts at its source's own value, against a bar of 0.40 and 1.44 for predicting no change, though the least resolved change rests on the 0.40 eV that its upper band gives", "least_change_taken_as_resolved": "0.4 eV"}}}, "known_limit": "A grown sheet's large moiré, with its tightly and loosely bound regions, isn't represented. Free h-BN's calculated conduction edge lies at Γ and near the vacuum level, so it is probably a diffuse state outside the sheet, which a contact would move. It was shifted rigidly all the same. The barrier to the sheet's own band at K is about 0.5 eV higher.", "limits": "This is an ideal, clean and static contact to an undoped sheet, unlike a metal that is evaporated straight onto one. The free sheet's edges are moved rigidly, which leaves out the contact's screening of the gap and the mixing of their states. Barriers read from transistors can be far lower. Only pure Fe, Co and Ni have spin, and no charge density wave is looked for, though a contact's free top layer can relax into one. The sheet can shift one thin slab's work function by up to about 0.3 eV.", "definitions": "The electron barrier is the sheet's conduction edge less the Fermi level, and the hole barrier the Fermi level less its valence edge. The spacing is between the two facing planes of atoms. The work of separation parts the two without letting either relax.", "free_sheet": {"structure": "honeycomb", "lattice_A": [2.499, 2.499], "ionisation_energy_eV": 6.576, "electron_affinity_eV": 0.955}, "values": {"electron_barrier_eV": 2.573, "hole_barrier_eV": 3.048, "work_function_of_slab_underside_eV": 3.96, "vacuum_level_change_on_adding_sheet_eV": -0.359, "rigid_work_of_separation_J_per_m2": 0.262, "spacing_between_outer_planes_A": 3.669}, "cells": [{"contact_thickness": "4 planes", "contact_strains": [0.0091, -0.0013], "area_A2": 86.56, "weight": 0.5, "values": {"electron_barrier_eV": 2.683, "hole_barrier_eV": 2.938, "work_function_of_slab_underside_eV": 4.065, "vacuum_level_change_on_adding_sheet_eV": -0.354, "rigid_work_of_separation_J_per_m2": 0.258, "spacing_between_outer_planes_A": 3.681}, "largest_force_eV_per_A": 0.025, "structure_from_learned_potential": {"cell_A": [[-4.999, 0.0, 0.0], [-2.499, -17.317, 0.0], [0.0, 0.0, 25.064]], "symbols": ["B", "N", "B", "N", "B", "N", "B", "N", "B", "N", "B", "N", "B", "N", "B", "N", "B", "N", "B", "N", "B", "N", "B", "N", "B", "N", "B", "N", "B", "N", "B", "N", "Pb", "Pb", "Pb", "Pb", "Pb", "Pb", "Pb", "Pb", "Pb", "Pb", "Pb", "Pb", "Pb", "Pb", "Pb", "Pb", "Pb", "Pb", "Pb", "Pb", "Pb", "Pb", "Pb", "Pb", "Pb", "Pb", "Pb", "Pb"], "positions_A": [[-11.921, -24.522, 18.059], [-11.921, -23.079, 18.057], [-9.421, -24.52, 18.064], [-9.421, -23.077, 18.061], [-10.671, -22.357, 18.061], [-10.671, -20.914, 18.057], [-11.92, -20.192, 18.059], [-11.92, -18.749, 18.055], [-8.172, -22.356, 18.064], [-8.171, -20.913, 18.059], [-9.421, -20.192, 18.063], [-9.421, -18.748, 18.058], [-10.671, -18.027, 18.058], [-10.671, -16.584, 18.054], [-8.172, -18.028, 18.06], [-8.171, -16.584, 18.056], [-9.421, -15.864, 18.06], [-9.422, -14.42, 18.059], [-10.672, -13.696, 18.061], [-10.671, -12.254, 18.059], [-6.921, -15.861, 18.058], [-6.921, -14.418, 18.055], [-8.172, -13.699, 18.059], [-8.171, -12.256, 18.058], [-9.421, -11.534, 18.059], [-9.422, -10.091, 18.059], [-6.921, -11.532, 18.063], [-6.922, -10.09, 18.061], [-8.172, -9.37, 18.059], [-8.172, -7.927, 18.058], [-5.673, -9.368, 18.063], [-5.672, -7.925, 18.058], [-4.988, -4.945, 14.388], [-2.522, -2.465, 14.388], [0.002, 0.003, 14.392], [-4.997, -9.905, 14.388], [-2.516, -7.427, 14.387], [-5.011, -14.85, 14.394], [-2.501, -12.388, 14.393], [-2.499, -4.948, 12.08], [-4.999, -2.474, 12.08], [-2.499, 0.0, 12.08], [-2.499, -9.895, 12.08], [-4.999, -7.421, 12.08], [-2.499, -14.843, 12.08], [-4.999, -12.369, 12.08], [-4.999, -4.948, 9.317], [-2.499, -2.474, 9.317], [-7.498, -17.316, 9.317], [-4.999, -9.895, 9.317], [-2.499, -7.421, 9.317], [-4.999, -14.843, 9.317], [-2.499, -12.369, 9.317], [-2.499, -4.948, 7.0], [-4.999, -2.474, 7.0], [-4.999, -17.316, 7.0], [-2.499, -9.895, 7.0], [-4.999, -7.421, 7.0], [-2.499, -14.843, 7.0], [-4.999, -12.369, 7.0]]}, "structure_after_dft": {"cell_A": [[-4.999, 0.0, 0.0], [-2.499, -17.317, 0.0], [0.0, 0.0, 25.064]], "symbols": ["B", "N", "B", "N", "B", "N", "B", "N", "B", "N", "B", "N", "B", "N", "B", "N", "B", "N", "B", "N", "B", "N", "B", "N", "B", "N", "B", "N", "B", "N", "B", "N", "Pb", "Pb", "Pb", "Pb", "Pb", "Pb", "Pb", "Pb", "Pb", "Pb", "Pb", "Pb", "Pb", "Pb", "Pb", "Pb", "Pb", "Pb", "Pb", "Pb", "Pb", "Pb", "Pb", "Pb", "Pb", "Pb", "Pb", "Pb"], "positions_A": [[-11.921, -24.521, 18.04], [-11.92, -23.078, 18.045], [-9.421, -24.521, 18.037], [-9.421, -23.078, 18.041], [-10.67, -22.356, 18.039], [-10.671, -20.914, 18.042], [-11.92, -20.192, 18.036], [-11.92, -18.749, 18.037], [-8.171, -22.356, 18.038], [-8.171, -20.914, 18.041], [-9.421, -20.192, 18.037], [-9.421, -18.749, 18.042], [-10.67, -18.027, 18.032], [-10.671, -16.584, 18.032], [-8.171, -18.028, 18.035], [-8.171, -16.584, 18.04], [-9.421, -15.863, 18.034], [-9.421, -14.42, 18.039], [-10.671, -13.698, 18.026], [-10.671, -12.255, 18.028], [-6.921, -15.863, 18.028], [-6.922, -14.42, 18.028], [-8.171, -13.698, 18.031], [-8.172, -12.255, 18.036], [-9.421, -11.534, 18.033], [-9.421, -10.091, 18.041], [-6.922, -11.533, 18.027], [-6.922, -10.09, 18.032], [-8.171, -9.369, 18.037], [-8.172, -7.926, 18.046], [-5.672, -9.369, 18.032], [-5.672, -7.926, 18.038], [-4.997, -4.949, 14.354], [-2.503, -2.472, 14.354], [0.002, 0.002, 14.356], [-4.995, -9.901, 14.356], [-2.5, -7.424, 14.355], [-5.001, -14.844, 14.354], [-2.5, -12.37, 14.355], [-2.499, -4.948, 12.075], [-4.999, -2.474, 12.075], [-2.499, 0.0, 12.075], [-2.499, -9.895, 12.075], [-4.999, -7.421, 12.075], [-2.499, -14.843, 12.075], [-4.999, -12.369, 12.075], [-4.999, -4.948, 9.365], [-2.499, -2.474, 9.365], [-7.498, -17.316, 9.365], [-4.999, -9.895, 9.365], [-2.499, -7.421, 9.365], [-4.999, -14.843, 9.365], [-2.499, -12.369, 9.365], [-2.499, -4.948, 7.091], [-4.999, -2.474, 7.091], [-4.999, -17.316, 7.091], [-2.499, -9.895, 7.091], [-4.999, -7.421, 7.091], [-2.499, -14.843, 7.091], [-4.999, -12.369, 7.091]]}}, {"contact_thickness": "5 planes", "contact_strains": [0.0091, -0.0013], "area_A2": 86.56, "weight": 0.5, "values": {"electron_barrier_eV": 2.463, "hole_barrier_eV": 3.158, "work_function_of_slab_underside_eV": 3.856, "vacuum_level_change_on_adding_sheet_eV": -0.364, "rigid_work_of_separation_J_per_m2": 0.267, "spacing_between_outer_planes_A": 3.656}, "largest_force_eV_per_A": 0.027, "structure_from_learned_potential": {"cell_A": [[-4.999, 0.0, 0.0], [-2.499, -17.317, 0.0], [0.0, 0.0, 27.515]], "symbols": ["B", "N", "B", "N", "B", "N", "B", "N", "B", "N", "B", "N", "B", "N", "B", "N", "B", "N", "B", "N", "B", "N", "B", "N", "B", "N", "B", "N", "B", "N", "B", "N", "Pb", "Pb", "Pb", "Pb", "Pb", "Pb", "Pb", "Pb", "Pb", "Pb", "Pb", "Pb", "Pb", "Pb", "Pb", "Pb", "Pb", "Pb", "Pb", "Pb", "Pb", "Pb", "Pb", "Pb", "Pb", "Pb", "Pb", "Pb", "Pb", "Pb", "Pb", "Pb", "Pb", "Pb", "Pb"], "positions_A": [[-11.927, -24.523, 20.507], [-11.926, -23.08, 20.506], [-9.426, -24.521, 20.513], [-9.427, -23.078, 20.512], [-10.677, -22.358, 20.51], [-10.677, -20.915, 20.507], [-11.926, -20.194, 20.509], [-11.926, -18.75, 20.505], [-8.178, -22.357, 20.515], [-8.177, -20.914, 20.509], [-9.427, -20.193, 20.514], [-9.427, -18.75, 20.508], [-10.677, -18.028, 20.508], [-10.677, -16.585, 20.504], [-8.177, -18.029, 20.51], [-8.177, -16.585, 20.505], [-9.427, -15.865, 20.509], [-9.428, -14.421, 20.505], [-10.678, -13.697, 20.51], [-10.676, -12.255, 20.508], [-6.927, -15.862, 20.507], [-6.927, -14.419, 20.505], [-8.177, -13.701, 20.508], [-8.176, -12.257, 20.508], [-9.427, -11.536, 20.509], [-9.428, -10.092, 20.507], [-6.927, -11.532, 20.513], [-6.928, -10.091, 20.51], [-8.177, -9.371, 20.507], [-8.177, -7.927, 20.504], [-5.679, -9.368, 20.512], [-5.678, -7.926, 20.507], [-4.984, -4.945, 16.863], [-2.529, -2.465, 16.862], [0.0, 0.003, 16.865], [-5.001, -9.903, 16.862], [-2.527, -7.429, 16.864], [-5.01, -14.852, 16.872], [-2.5, -12.398, 16.866], [-2.499, -4.948, 14.498], [-4.999, -2.474, 14.498], [-2.499, 0.0, 14.498], [-2.499, -9.895, 14.498], [-4.999, -7.421, 14.498], [-2.499, -14.843, 14.498], [-4.999, -12.369, 14.498], [-4.999, -4.948, 11.947], [-2.499, -2.474, 11.947], [-7.498, -17.316, 11.947], [-4.999, -9.895, 11.947], [-2.499, -7.421, 11.947], [-4.999, -14.843, 11.947], [-2.499, -12.369, 11.947], [-2.499, -4.948, 9.367], [-4.999, -2.474, 9.367], [-4.999, -17.316, 9.367], [-2.499, -9.895, 9.367], [-4.999, -7.421, 9.367], [-2.499, -14.843, 9.367], [-4.999, -12.369, 9.367], [-4.999, -4.948, 7.0], [-2.499, -2.474, 7.0], [0.0, 0.0, 7.0], [-4.999, -9.895, 7.0], [-2.499, -7.421, 7.0], [-4.999, -14.843, 7.0], [-2.499, -12.369, 7.0]]}, "structure_after_dft": {"cell_A": [[-4.999, 0.0, 0.0], [-2.499, -17.317, 0.0], [0.0, 0.0, 27.515]], "symbols": ["B", "N", "B", "N", "B", "N", "B", "N", "B", "N", "B", "N", "B", "N", "B", "N", "B", "N", "B", "N", "B", "N", "B", "N", "B", "N", "B", "N", "B", "N", "B", "N", "Pb", "Pb", "Pb", "Pb", "Pb", "Pb", "Pb", "Pb", "Pb", "Pb", "Pb", "Pb", "Pb", "Pb", "Pb", "Pb", "Pb", "Pb", "Pb", "Pb", "Pb", "Pb", "Pb", "Pb", "Pb", "Pb", "Pb", "Pb", "Pb", "Pb", "Pb", "Pb", "Pb", "Pb", "Pb"], "positions_A": [[-11.927, -24.522, 20.493], [-11.926, -23.079, 20.499], [-9.426, -24.522, 20.492], [-9.427, -23.079, 20.498], [-10.676, -22.358, 20.494], [-10.677, -20.915, 20.498], [-11.926, -20.193, 20.492], [-11.926, -18.75, 20.493], [-8.178, -22.358, 20.494], [-8.177, -20.915, 20.498], [-9.427, -20.194, 20.493], [-9.427, -18.75, 20.496], [-10.676, -18.029, 20.487], [-10.677, -16.586, 20.488], [-8.177, -18.029, 20.49], [-8.177, -16.586, 20.492], [-9.427, -15.865, 20.486], [-9.427, -14.421, 20.49], [-10.677, -13.699, 20.481], [-10.677, -12.256, 20.485], [-6.927, -15.864, 20.483], [-6.927, -14.421, 20.485], [-8.177, -13.7, 20.484], [-8.177, -12.257, 20.489], [-9.427, -11.535, 20.485], [-9.427, -10.092, 20.493], [-6.927, -11.534, 20.482], [-6.928, -10.092, 20.489], [-8.177, -9.37, 20.489], [-8.177, -7.927, 20.497], [-5.678, -9.37, 20.487], [-5.678, -7.927, 20.495], [-4.995, -4.953, 16.834], [-2.504, -2.471, 16.833], [0.006, 0.004, 16.835], [-4.995, -9.897, 16.833], [-2.502, -7.424, 16.836], [-5.0, -14.842, 16.836], [-2.498, -12.372, 16.835], [-2.499, -4.948, 14.505], [-4.999, -2.474, 14.505], [-2.499, 0.0, 14.505], [-2.499, -9.895, 14.505], [-4.999, -7.421, 14.505], [-2.499, -14.843, 14.505], [-4.999, -12.369, 14.505], [-4.999, -4.948, 11.953], [-2.499, -2.474, 11.953], [-7.498, -17.316, 11.953], [-4.999, -9.895, 11.953], [-2.499, -7.421, 11.953], [-4.999, -14.843, 11.953], [-2.499, -12.369, 11.953], [-2.499, -4.948, 9.39], [-4.999, -2.474, 9.39], [-4.999, -17.316, 9.39], [-2.499, -9.895, 9.39], [-4.999, -7.421, 9.39], [-2.499, -14.843, 9.39], [-4.999, -12.369, 9.39], [-4.999, -4.948, 7.071], [-2.499, -2.474, 7.071], [0.0, 0.0, 7.071], [-4.999, -9.895, 7.071], [-2.499, -7.421, 7.071], [-4.999, -14.843, 7.071], [-2.499, -12.369, 7.071]]}}], "notes_on_the_results": {"notes": ["in the first cell, a second start, pressed to 2.2 Å from the contact, found no lower minimum close to it", "in the second cell, a second start, pressed to 2.2 Å from the contact, found no lower minimum close to it"]}, "run_times": ["starting structure from the learned potential PET-MAD, 2 runs (60 to 67 atoms): 36 to 38 s each on 16 vCPUs (AMD EPYC).", "r²SCAN+rVV10 relaxation in our DFT code, 4 runs (60 to 67 atoms): 205 to 1,732 s each on 16 vCPUs (AMD EPYC, Intel Xeon).", "r²SCAN+rVV10 single point in our DFT code, 2 runs (60 to 67 atoms): 90 to 112 s each on 16 vCPUs (AMD EPYC).", "r²SCAN+rVV10 single points on the whole and its two parts in our DFT code, 2 runs (60 to 67 atoms): 103 to 205 s each on 16 vCPUs (AMD EPYC, Intel Xeon)."]}